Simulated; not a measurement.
{"formula": "ScMg2Co", "space_group": "P4mm", "property": "relaxed structure and formation energy", "method": {"name": "r²SCAN", "program": "dft", "known_error": "On magnetic metals in our tests, it missed measured formation enthalpies by 0.08 eV per atom and volumes by 2% on average. Its competing phases and elements may have used any of our builds. Put on one zero, their energies agreed within 0.13 meV per atom in nine of ten, but about one magnetic run in fifty ended in another state."}, "notes": ["A learned potential took the relaxation's first steps, and DFT finished it. No distortion of lower symmetry was looked for, except any that an order of spins or orbitals brings, so the crystal may be unstable against one.", "The hull is built from a list of measured and predicted phases of these elements, in the same method. Most of those were relaxed by a learned potential and then loosely by DFT, which in a few left the potential's cell as it was.", "In our tests the cohesive energies of 22 transition metals missed by 0.4 eV per atom on average, and a compound carries its elements' errors in proportion.", "The states at the Fermi level are averaged over about 0.1 eV.", "A label such as Mg1 counts that element's sites, in the structure's order.", "The formation energy is relative to hcp Sc (ferromagnetic in r²SCAN, unlike the real metal; the moments lower that metal by about 40 meV per Sc atom), hcp Mg and ferromagnetic fcc Co (lower in r²SCAN than its usual form).", "Our list of phases has no other structure of this formula, so none was compared.", "r²SCAN puts the magnetic metals Cr, Fe and Co too low in energy beside many of their compounds, so one that has been made can seem unstable, most of all where that element is among its competing phases. In our tests, the formation energies of CoSb, Co₂P, Zr₂Co, HfCo₂, FeGe, FeSi and Cr₃Si lay about 0.1 to 0.2 eV per atom above measured ones, but those of Pt's alloys with Cr or Fe (CrPt₃, FePt, FePt₃ and Fe₃Pt) lay about as far below.", "r²SCAN can give a metal moments that are too large, or that the real one lacks, and can choose the wrong order."], "values": {"formation_energy_eV_per_atom": -0.073, "energy_above_hull_meV_per_atom": 76, "cohesive_energy_eV_per_atom": 3.12, "band_gap_eV": 0.0, "states_at_fermi_level_per_eV_per_atom": 0.42, "unenhanced_sommerfeld_coefficient_mJ_per_K2_per_mol_of_atoms": 0.98, "density_g_per_cm3": 3.31, "volume_Å3_per_atom": 19.1, "magnetic_order": "ferromagnetic", "kind_of_order_is_decided_in_this_method": true, "net_moment_μB_per_formula_unit": 0.57, "dimensions_of_bonding": 3, "is_polar": true, "nearest_neighbours_Å": {"Sc–Co": 2.65, "Mg–Co": 2.72, "Mg–Mg": 3.16}, "neighbours": {"Sc": "4 Co at 2.65 Å, 5 Mg (1 at 2.96 and 4 at 3.30 Å) and 4 Sc at 3.16 Å", "Mg1": "4 Co at 2.72 Å, 1 Sc at 2.96 Å and 8 Mg at 3.16 Å", "Mg2": "8 Mg at 3.16 Å and 4 Sc at 3.30 Å", "Co": "4 Sc at 2.65 Å and 4 Mg at 2.72 Å"}, "shortest_distances_of_other_pairs_Å": {"Co–Co": 3.16}, "lowest_mixture_of_other_formulas": [{"formula": "Mg", "share_of_atoms": 0.438}, {"formula": "Sc3MgCo2", "space_group": "P4/mmm", "share_of_atoms": 0.375, "formation_energy_eV_per_atom": -0.259, "structure_is_from": "OQMD"}, {"formula": "ScCo2", "space_group": "Fd-3m", "share_of_atoms": 0.188, "formation_energy_eV_per_atom": -0.275, "structure_is_from": "the Materials Project"}], "energy_above_that_mixture_meV_per_atom": 76}, "structure": {"cell": {"a": 3.164, "c": 7.632}, "sites": [["Sc", "1a", 0, 0, 0], ["Mg", "1a", 0, 0, 0.3884], ["Mg", "1b", 0.5, 0.5, 0.6817], ["Co", "1b", 0.5, 0.5, 0.1855]], "relaxed_in": "r²SCAN", "before_relaxation": {"source": "a calculated one from the Alexandria database", "space_group": "P4mm", "cell": {"a": 3.133, "c": 7.691}, "sites": [["Sc", "1a", 0, 0, 0], ["Mg", "1a", 0, 0, 0.3852], ["Mg", "1b", 0.5, 0.5, 0.6807], ["Co", "1b", 0.5, 0.5, 0.1824]]}}, "run_times": {"relaxation_and_ground_state": ["The learned potential PET-OMat, first guess at the structure, which DFT may not use (4 atoms): 6 s on 4 vCPUs (AMD EPYC).", "r²SCAN single point, 12 runs: from 6 s (4 atoms, 588 k-points, light settings) to 41 s (8 atoms, 400 k-points, spin-polarised, light settings) on 4 vCPUs (Intel Xeon), summing to 3.9 min.", "r²SCAN single point, 3 runs (spin-polarised): from 11 s (8 atoms, 1,350 k-points) to 26 s (16 atoms, 192 k-points, light settings) on 16 vCPUs, summing to 49 s.", "r²SCAN relaxation (4 atoms, 486 k-points, spin-polarised, 6 steps): 34 s on 4 vCPUs (Intel Xeon).", "r²SCAN relaxation, 4 runs (spin-polarised, 5 steps): from 20 s (8 atoms, 288 k-points) to 62 s (16 atoms, 144 k-points) on 16 vCPUs (Intel Xeon), summing to 2.5 min.", "r²SCAN single point with band energies (4 atoms, 2,700 k-points, bands at 270 k-points, spin-polarised): 12 s on 16 vCPUs (Intel Xeon).", "Together these used 74 vCPU-minutes."]}}